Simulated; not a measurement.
{"step": "Ni(CO)* → Ni* + CO*", "face": "NiAl(100)", "about": "Part of a network of reactions for the thermal atomic layer deposition of NiAl on itself. The slab was cut from the crystal at rev-vdW-DF2's lattice (a = 2.881 Å), and is 8.6 Å thick, with its lowest 57% of atoms held and Al outermost. In rev-vdW-DF2 its surface energy is 26% above that of the lowest face that was tried, (110), at chemical potentials midway between those of the film's equilibria with its two neighbouring solids. In rev-vdW-DF2's tests of this slab with Cl, CO and an adatom, a finer k-mesh than the energies' moved an energy of adsorption by up to 0.02 eV (1.4%), a wider cell (where the site was the same) by 0.007 eV (0.4%), and more held layers by 0.03 eV (1.9%), where the percentages are of those energies' mean size.", "method": "Plane-wave PAW DFT in our DFT code. rev-vdW-DF2 made the structures and vibrations, from starts that learned potentials proposed, and r²SCAN+rVV10, optB88-vdW and RPBE are single points on those structures. optB88-vdW is close kin to rev-vdW-DF2, so their agreement shows little, and RPBE has no dispersion, so it binds large fragments too weakly. A star marks what is adsorbed. Each fragment is alone in its cell on a clean face, where a film that grows is crowded and rough. Energies are electronic, with no zero-point energy unless they say so. The slab is Al48Ni36, with its lowest 48 atoms held, in a cell of 1.00 nm² by 25 Å, with a dipole correction. Its k-mesh is 2×2 shifted for structures and 3×3 shifted for energies, which are extrapolated from a Gaussian smearing of 0.2 eV. Each energy had a search for lower electronic states. rev-vdW-DF2's also tested for a magnet, and the other methods have spin only where it found one. Wavenumbers are with the slab held still, so by the reduced mass the stretch of a bond to one of its atoms is too low, by up to about half where that atom is much the lighter. Reactants and products are each at their lowest found, and apart, from runs that aren't among those timed here. Atoms count as bonded within 1.22 times the sum of their covalent radii plus 0.1 Å, and hollows of different stacking aren't told apart.", "search": "The learned potential PET-MAD began 18 scans and 40 guesses with the bonds half made, and refined the lowest, which it also tried at 24 other places. Another learned potential climbed from 32 copies of the lowest tops. DFT tried 1 of the lowest paths, and a lower one may exist. Moves between sites and conformers are taken to be faster than the step. One calculator jumped between all these structures, which is the likely cause of any warning on its trajectory's energy.", "known_errors": ["Against 15 barriers of small molecules on Ru, Rh, Ir and NiAl, derived from measurements (three are those of functionals that match molecular beams, one of them RPBE), the mean absolute error was 0.41 eV (46% of the mean size) in rev-vdW-DF2, 0.50 (55%) in r²SCAN+rVV10, 0.35 (39%) in optB88-vdW and 0.16 (18%) in RPBE. On average rev-vdW-DF2 put the 7 from the gas 0.56 eV (77%) too low, the 5 splittings on the surface 0.29 eV (31%) too low and the 3 recombinations 0.28 eV (22%) too high. In rev-vdW-DF2, 29 differences between them of over 0.2 eV (0.87 on average) were 58% off, and 86% had the right sign. So rev-vdW-DF2 missed our pass mark (0.2 eV and 25%, with differences under 50% off and 85% right in sign). RPBE met it. Trends between faces are barely tested. No measured case had a halogen, a precursor or a large ligand, or was on Mo or a silicide.", "In all 26 whole reactions that were checked against tabulated enthalpies (of metal halides, carbonyls and RuO₄), all four methods put the way from the gaseous precursor to the film too far uphill, by a mean 1.6 to 1.9 eV a molecule (47% to 57% of the mean size). Their spread doesn't show this error, and how it's shared among the steps is unknown.", "A random 162 steps were searched again on PET-MAD alone, about three times as hard and from another seed. In rev-vdW-DF2 its top was over 0.1 eV lower (about 14% of a typical barrier) in 24, and that much higher in 11. Only 10 of the lower ones were converged saddles that lead to the products, and those were at most 0.5 eV lower.", "As a test of the program alone, VASP made r²SCAN+rVV10 single points on the same structures for 1099 steps of smaller fragments without spin. Its barriers differed from our DFT code's by a mean 0.004 eV (0.6% of their mean size), and by at most 0.03."], "outcome": "The top is a saddle that was converged on DFT's forces, with a negative curvature along its mode. DFT relaxations from its two sides gave the structures before and after it. Those could stop at 0.05 eV/Å, so either may be a shelf and no true minimum.", "top_above_the_reactants_eV": {"rev-vdW-DF2": 1.1, "r²SCAN+rVV10": 1.28, "optB88-vdW": 1.06, "RPBE": 1.1, "range": "0.22 eV, 19% of their mean size (0.22 eV without RPBE)"}, "reaction_energy_eV": {"rev-vdW-DF2": 0.23, "r²SCAN+rVV10": 0.27, "optB88-vdW": 0.16, "RPBE": 0.59, "range": "0.43 eV, 138% of their mean size (0.11 eV without RPBE)", "signs": "agree"}, "rates": {"about": "By transition-state theory, at kT/h over the highest in free energy of the top and the two sides, with no tunnelling, diffusion or count of equivalent paths. Where two fragments meet, a constant is per site, and is to be multiplied by both coverages. The adsorbate's atoms vibrate harmonically on a rigid slab, with imaginary modes and those under 50 cm⁻¹ raised to that, which understates the entropy of what is loosely bound.", "°C": [200, 300, 400], "forward": {"rev-vdW-DF2_zero_point_change_to_the_top_eV": -0.05, "rev-vdW-DF2_prefactor_over_the_top_at_300_°C_per_s": "3.1e+12", "log10_rate_constant_per_s": {"rev-vdW-DF2": [1.2, 3.2, 4.7], "r²SCAN+rVV10": [-0.7, 1.7, 3.3], "optB88-vdW": [1.6, 3.6, 4.9], "RPBE": [1.2, 3.2, 4.6], "range": [2.3, 1.9, 1.6], "range_without_RPBE": [2.3, 1.9, 1.6]}}, "backward": {"rev-vdW-DF2_zero_point_change_to_the_top_eV": -0.01, "rev-vdW-DF2_prefactor_over_the_top_at_300_°C_per_s": "5.1e+13", "log10_rate_constant_per_s": {"rev-vdW-DF2": [4.5, 6.1, 7.3], "r²SCAN+rVV10": [3.0, 4.9, 6.3], "optB88-vdW": [4.1, 5.9, 7.1], "RPBE": [8.2, 9.3, 10.0], "range": [5.2, 4.4, 3.7], "range_without_RPBE": [1.5, 1.2, 1.0]}}}, "in_rev-vdW-DF2": {"apart": {"Ni(CO)*": "Ni to 4 Al and 1 Ni", "Ni*": "Ni to 4 Al", "CO*": "C to 4 Al and 1 Ni; O to 2 Al"}, "along_the_path": {"before": {"eV_against_the_top_on_the_structures_mesh": -1.1, "parting_Ni1–C2_Å": 1.75, "bonded": "Ni to 4 Al and 1 Ni"}, "top": {"eV_against_the_top_on_the_structures_mesh": 0.0, "parting_Ni1–C2_Å": 2.65, "bonded": "Ni to 4 Al and 1 Ni; C to 2 Al"}, "after": {"eV_against_the_top_on_the_structures_mesh": -0.1, "parting_Ni1–C2_Å": 3.39, "bonded": "Ni to 4 Al and 1 Ni; C to 2 Al"}}, "at_the_top": {"bonds_to_the_slab_Å": {"Ni1–Al(s)": [2.35, 2.35, 2.36, 2.37], "Ni1–Ni(s)": [2.73], "C2–Al(s)": [2.05, 2.55]}, "own_bonds_Å": {"C2–O3": 1.18}, "bader_charge_e": -2.34, "bader_charges_e": {"Ni1": -1.57, "C2": 0.32, "O3": -1.09}, "work_function_eV": {"clean": 4.22, "with_it": 4.66}, "d_band_centre_of_the_bonded_atoms_when_clean_eV": -1.98, "largest_move_of_a_slab_atom_Å": 0.14, "wavenumbers_cm-1": "123i 69 153 169 176 235 278 314 1805", "structure_Å": "Ni1 0.00 0.00 1.24; C2 -2.57 0.30 1.80; O3 -2.68 0.40 2.97; Ni(s) 0.08 -0.03 -1.48; Al(s) -1.94 -0.41 -0.01; Al(s) -0.34 1.99 0.04; Al(s) 2.04 0.35 0.11; Al(s) 0.52 -2.02 0.11; Al(s) -4.23 1.16 0.07"}}, "run_times": ["a search for a fragment's poses with the learned potential PET-MAD (87 atoms): 438 s on 16 vCPUs (AMD EPYC).", "a search for a step's saddles with the learned potential PET-MAD (87 atoms): 1,840 s on 16 vCPUs (AMD EPYC).", "rev-vdW-DF2 search for a saddle and its ends in our DFT code, with the learned potential PET-MAD choosing the steps (87 atoms): 883 s on 16 vCPUs (AMD EPYC).", "rev-vdW-DF2 relaxation of a slab in our DFT code (84 atoms): 53 s on 16 vCPUs (Intel Xeon).", "rev-vdW-DF2 single point on a slab in our DFT code, with a search for lower electronic states, 3 runs (84 to 87 atoms): 25 to 516 s each on 16 vCPUs (AMD EPYC, Intel Xeon).", "r²SCAN+rVV10 single point on a slab in our DFT code, with a search for lower electronic states, 2 runs (84 to 87 atoms): 119 to 214 s each on 16 vCPUs (AMD EPYC, Intel Xeon).", "optB88-vdW single point on a slab in our DFT code, with a search for lower electronic states, 2 runs (84 to 87 atoms): 37 to 53 s each on 16 vCPUs (AMD EPYC).", "RPBE single point on a slab in our DFT code, with a search for lower electronic states, 2 runs (84 to 87 atoms): 36 to 58 s each on 16 vCPUs (AMD EPYC, Intel Xeon).", "searches for saddles and their ends with a learned potential, and not DFT (87 atoms): 39 s on one shared H100.", "rev-vdW-DF2 force constants of an adsorbate by finite differences in our DFT code (87 atoms): 1,029 s on 16 vCPUs (Intel Xeon)."]}